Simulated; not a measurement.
{"formula": "C18H12Br2F4N2", "space_group": "P-1", "property": "refractive index and optical absorption", "method": {"name": "r²SCAN+rVV10 by independent particles, moved to HSE06's gap, without excitons, local fields, phonons or spin–orbit coupling", "program": "dft", "known_error": "In our tests on three crystals of molecules or rare-gas atoms the refractive index was 6 to 9% too high, partly because their relaxed cells are denser than the measured ones."}, "notes": ["Local fields, which are strong in a molecule or a molecular ion, would lower the index most along its bonds, and can halve the birefringence.", "The onsets rest on HSE06's gap, which is too narrow in such crystals, and leave out excitons, which lower a real edge and so take back much of that error, or reverse it. In our two tests, that gap lay 0.3 and 0.4 eV above the measured edge of absorption.", "Coordinates of k are in the reciprocal axes of the conventional cell.", "The remaining notes are on the crystal's structure and ground state.", "In a crystal of molecules, the gap in r²SCAN+rVV10 was typically 35 to 45% narrower than by G₀W₀ in our tests."], "values": {"refractive_index_at_long_wavelengths": 1.78, "electronic_permittivity": 3.17, "refractive_index_at_589_nm": 1.83, "refractive_index_at_589_nm_by_polarisation": {"at 19° from a": 1.51, "at 45° from c": 1.93, "at 49° from b": 2.02}, "birefringence_at_long_wavelengths": 0.444, "birefringence_at_589_nm": 0.504, "abbe_number": 19, "onset_of_direct_absorption_at_1_per_μm_eV": 4.22, "onset_above_band_gap_eV": 0.01, "onset_of_direct_absorption_at_10_per_μm_eV": 4.27, "direct_absorption_at_589_nm_per_μm": 0, "efficiency_of_an_ideal_solar_cell_0.5_μm_thick_by_direct_absorption_percent": 0.0}, "structure": {"cell": {"a": 6.756, "b": 7.284, "c": 9.07, "alpha": 82.94, "beta": 84.81, "gamma": 76.29}, "sites": [["C", "2i", 0.0206, 0.3434, 0.105], ["C", "2i", 0.0814, 0.4787, 0.8571], ["C", "2i", 0.1036, 0.3198, 0.9609], ["C", "2i", 0.1939, 0.7609, 0.3948], ["C", "2i", 0.3102, 0.6005, 0.3105], ["C", "2i", 0.3655, 0.4144, 0.3768], ["C", "2i", 0.366, 0.6332, 0.1596], ["C", "2i", 0.474, 0.2739, 0.2907], ["C", "2i", 0.4718, 0.4836, 0.0807], ["H", "2i", 0.0414, 0.8154, 0.3539], ["H", "2i", 0.1781, 0.7173, 0.5137], ["H", "2i", 0.2693, 0.8798, 0.3771], ["H", "2i", 0.3272, 0.3787, 0.4937], ["H", "2i", 0.3268, 0.775, 0.1025], ["H", "2i", 0.5211, 0.1281, 0.3409], ["N", "2i", 0.4728, 0.6954, 0.8534], ["Br", "2i", 0.2456, 0.0799, 0.9106], ["F", "2i", 0.0392, 0.1961, 0.2097], ["F", "2i", 0.1582, 0.4623, 0.7172]], "relaxed_in": "r²SCAN+rVV10", "starting_structure": "a measured one from the Crystallography Open Database"}, "ground_state": {"method": "r²SCAN+rVV10", "program": "dft", "energy_above_hull_meV_per_atom": 342, "magnetic_order": "none"}, "notes_on_the_results": {"notes": ["Every transition is moved up by 0.78 eV, which makes the least direct gap 4.21 eV, as in HSE06. That is also its band gap.", "The transition across r²SCAN+rVV10's least direct gap, at the zone-boundary point k = (0, 0.5, 0.5), is weak: its Kane energy 2|p|²/m is 0.37 eV, as a mean over polarisations. The first transition at that point whose mean Kane energy is 1 eV or more lies 0.05 eV higher. But absorption is strong just above that gap, so the transition across the least direct gap doesn't describe the edge.", "Some polarisation reaches 1 per μm at 4.21 eV, and at 4.45 eV all of them do, a spread of 0.24 eV. The first polarisation lies nearly perpendicular to the ab plane and the last at 19° from b, 89° apart.", "Up to 11 eV, the mean ε₂, smoothed by 0.1 eV, has 6 peaks, of which the lowest in energy and the most prominent are 2.8 at 4.5 eV, 4.6 at 5.5 eV, 1.1 at 7.6 eV and 2.4 at 10.0 eV."]}, "run_times": {"this_property": ["HSE06 single point with band energies (38 atoms, 12 k-points, bands at 6 k-points): 16 s on 16 vCPUs (AMD EPYC).", "r²SCAN+rVV10 single point with independent-particle optics (38 atoms, 48 k-points, 167 bands, k·p interpolation between the k-points): 40 s on 16 vCPUs (AMD EPYC).", "r²SCAN+rVV10 single point with independent-particle optics (38 atoms, 48 k-points, 1 k-point for the optics, 56 empty bands): 26 s on 16 vCPUs (AMD EPYC).", "Together these used 22 vCPU-minutes."]}}